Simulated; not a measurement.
{"formula": "Y10FeCd3", "space_group": "P6_3/mmc", "property": "magnetic moments under pressure", "method": {"name": "r²SCAN, from cells of slightly less and more volume with the shape and atoms relaxed, at 0 K", "program": "dft", "known_error": "In our tests of r²SCAN on three strongly magnetic metals, the net moment's fall with pressure was within 12% of the measured one in two of them, but three times too small in YFe₂, and in 29 crystals whose d ln m/d ln V was 1 or more, another meta-GGA found no magnetic order in half, and typically differed by a factor of two in the rest."}, "notes": ["The remaining notes are on the crystal's structure and ground state.", "r²SCAN puts the magnetic metals Cr, Fe and Co too low in energy beside many of their compounds, so one that has been made can seem unstable, most of all where that element is among its competing phases.", "r²SCAN can give a metal moments that are too large, or that the real one lacks, and can choose the wrong order."], "structure": {"cell": {"a": 9.626, "c": 9.847}, "sites": [["Y", "2a", 0, 0, 0], ["Y", "6h", 0.5409, 0.0818, 0.25], ["Y", "12k", 0.2107, 0.4214, 0.0632], ["Fe", "2c", "1/3", "2/3", 0.25], ["Cd", "6h", 0.8866, 0.7732, 0.25]], "relaxed_in": "r²SCAN", "starting_structure": "a calculated one from the Materials Cloud three-dimensional crystals database, as copied in the data set Massive Atomic Diversity"}, "values": {"log_moment_slope_with_log_volume": 1.45, "hydrostatic_bulk_modulus_GPa": 50.0}, "ground_state": {"method": "r²SCAN", "program": "dft", "energy_above_hull_meV_per_atom": 15, "magnetic_order": "antiferromagnetic"}, "notes_on_the_results": {"notes": ["With 2% less and more volume (steps of 0.02 in ln V), and the shape and atoms relaxed, in the same magnetic order, the pressure changes by +1.04 and −0.96 GPa, which is a bulk modulus of 50.0 GPa. Each 1% of volume changes a by 0.36% and c by 0.29%.", "The integral of the spin density's size, which is 0.44 μB per atom, changes by −3.06% when squeezed and by +2.74% when stretched, so d ln m/d ln V is 1.45."]}, "run_times": {"this_property": ["r²SCAN relaxation in a fixed cell, 5 runs (28 atoms, 5×5×5 k-mesh, spin-polarised): from 4.3 min to 7.7 min (both of those: 3 steps) on 16 vCPUs (Intel Xeon), summing to 27 min."]}}